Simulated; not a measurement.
{"formula": "CaAgBiF6", "space_group": "P4_2nm", "property": "second-order optical susceptibility", "method": {"name": "r²SCAN perturbation theory to third order, for the electrons at low frequency with the ions held", "program": "The DFT code, with our own scripts for the figures over directions", "known_error": "In our tests on 17 crystals with gaps over 1.5 eV in r²SCAN, a main entry was typically 15% from the one measured with infrared light and at worst 3 times it, in NaNO₂, and small entries were far rougher."}, "notes": ["The response has local fields but no excitons, and keeps r²SCAN's own gap, which is about 3.8 eV on its k-mesh, though a mesh can miss the band edges.", "d is half of χ⁽²⁾, in Voigt's notation with x, y and z along a, b and c. Symmetry, and Kleinman's at low frequency, gives the entries that aren't listed, and all change sign in the inverted crystal.", "A powder's d is Kurtz and Perry's root mean square over orientations, which ignores phase matching. The largest d is a size, without its sign.", "Miller's ratio is the powder's d over the cube of the mean linear susceptibility.", "Where a cation has a lone pair, as Pb, Bi and Sn can, r²SCAN can greatly overstate the polar distortion, as it did in PbTiO₃ and Sn₂P₂S₆.", "The tests that give the known error had no compound of Bi.", "The values leave out spin–orbit coupling.", "The remaining notes are on the crystal's structure and ground state.", "r²SCAN puts Cu's and Ag's filled d levels too high, so such a compound's gap is typically 1 to 2 eV too narrow, and can close.", "With spin–orbit coupling a gap in r²SCAN is usually too narrow, so it needn't be nearer the real one than the gap without."], "caution": "Some of these results are doubtful; see the notes after them.", "values": {"powder_d_pm_per_V": 0.55, "largest_d_with_pump_and_harmonic_polarised_alike_pm_per_V": 1.28, "light_polarised_for_that_d": "along c", "d_pm_per_V": {"d33": 1.28, "d31": -0.33}, "refractive_indices_for_light_polarised": {"across c": 1.573, "along c": 1.626}, "miller_ratio_pm_per_V": 0.152}, "structure": {"cell": {"a": 5.298, "c": 11.082}, "sites": [["Ag", "2a", 0, 0, 0], ["Ca", "2a", 0, 0, 0.3338], ["Bi", "2a", 0, 0, 0.6653], ["F", "4c", 0.1846, 0.1846, 0.4969], ["F", "4c", 0.1998, 0.1998, 0.1816], ["F", "4c", 0.1999, 0.1999, 0.8156]], "relaxed_in": "r²SCAN", "starting_structure": "a calculated one from the Alexandria database"}, "ground_state": {"method": "r²SCAN", "program": "dft", "energy_above_hull_meV_per_atom": 88, "magnetic_order": "none"}, "notes_on_the_results": {"notes": ["A vibration at Γ is imaginary, at 40i cm⁻¹, so in r²SCAN the crystal would distort, unless zero-point motion or heat holds it. The values are for the structure as it stands."]}, "run_times": {"this_property": ["r²SCAN DFPT Raman tensors and χ⁽²⁾ with their ground state (18 atoms, 18 k-points, 32-point k-mesh for the density and further k-points of its own for the field's response): 68 s on 16 vCPUs (AMD EPYC)."]}}